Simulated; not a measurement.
{"formula": "LaN", "space_group": "Fm-3m", "property": "relaxed structure and ground state", "method": {"name": "RPBE", "program": "dft", "in_general": "The crystal is relaxed with density functional theory in a plane-wave PAW code, using RPBE, a GGA functional, with spin. DFT starts from a learned potential's guess (PET-MAD or PET-OMat) where that lies near the starting structure, and from the starting structure too where the guess goes far. A few collinear magnetic orders are tried wherever a moment survives, and the relaxation keeps the starting symmetry unless such an order lowers it. All this is at 0 K, for perfectly ordered crystals, without zero-point energy, spin–orbit coupling, a Hubbard U or long-range dispersion forces."}, "values": {"volume_Å3_per_atom": 19.12, "density_g_per_cm3": 6.64, "formation_energy_eV_per_atom": -1.143, "band_gap_eV": 0.12, "least_direct_gap_eV": 0.12, "magnetic_order": "none"}, "structure": {"cell": {"a": 5.348}, "sites": [["La", "4a", 0, 0, 0], ["N", "4b", 0.5, 0.5, 0.5]], "relaxed_in": "RPBE", "starting_structure": "a measured one from the Crystallography Open Database", "before_relaxation": {"space_group": "Fm-3m", "cell": {"a": 5.29}, "sites": [["La", "4a", 0, 0, 0], ["N", "4b", 0.5, 0.5, 0.5]]}}, "measured": ["Measured at an unlisted temperature: a = 5.290 Å (Monatshefte für Chemie 111, 1185, 1980; COD 1537959). The relaxed volume is 3.3% larger."], "notes_on_the_results": {"notes": ["Relaxed LaN: space group Fm-3m, 2 atoms in the primitive cell, 19.12 Å³ per atom, 6.64 g/cm³", "Neighbours: La has 6 N at 2.67 Å and 12 La at 3.78 Å [LaN₆ octahedron]. N has 6 La at 2.67 Å.", "Formation energy: −1.143 eV per atom, from double hcp La (space group P6_3/mmc) and N₂ molecules.", "Magnetism: no moments survive from a start with parallel spins.", "Band gap (RPBE): 0.12 eV, direct, at X."]}, "run_times": {"this_calculation": ["RPBE single point, 5 runs (2 atoms): from 1 s (6×6×6 k-mesh, spin-polarised) to 2 s (7×7×7 k-mesh, light settings) on 4 vCPUs, summing to 6 s.", "RPBE relaxation (2 atoms, 8×8×8 k-mesh, 6 steps): 2 s on 4 vCPUs (AMD EPYC).", "RPBE single point with band energies, 2 runs (2 atoms, 8×8×8 k-mesh): 1 s (bands at 108 k-points) and 1 s (bands at 3 k-points) on 4 vCPUs (AMD EPYC).", "Together these used 40 vCPU-seconds."]}}